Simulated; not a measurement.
{"formula": "Pt2AuZn", "space_group": "R-3m", "property": "electric field gradients and quadrupole couplings", "method": {"name": "r²SCAN", "program": "dft", "known_error": "In our tests on 74 crystals, 83 quadrupole couplings of various elements lay typically 10% from the measured ones, and within 25% four times in five, though small ones can be far off."}, "notes": ["Spin–orbit coupling is left out, which can move the gradients at and beside Pt and Au. In our tests it moved some heavy elements' by next to nothing, and Bi's in Bi₂Se₃ by over half."], "caution": "Some of these results are doubtful; see the notes after them.", "structure": {"cell": {"a": 2.822, "c": 26.812}, "sites": [["Pt", "6c", 0, 0, 0.2422], ["Au", "3a", 0, 0, 0], ["Zn", "3b", 0, 0, 0.5]], "relaxed_in": "r²SCAN", "starting_structure": "a calculated one from the Alexandria database"}, "values": {"sites": null}, "ground_state": {"method": "r²SCAN", "program": "dft", "energy_above_hull_meV_per_atom": 61, "magnetic_order": "none"}, "notes_on_the_results": {"notes": ["The gradients are for atoms at rest. Vzz is the tensor's principal value of largest size, in 10²¹ V/m², and η its asymmetry. C_Q is the size of eQVzz/h, for ¹⁹⁷Au, which has spin 3/2 and Q = +547 mb (Stone, IAEA, INDC(NDS)-0833, 2021). None is given as a value, since a gradient at Au didn't settle.", "The gradient at Au didn't settle, since its Vzz of about −0.59 changes by 0.21 on a coarser mesh of k-points.", "Vzz at other sites: Pt +9.81, Zn −7.75.", "At another element's site that isn't called unsure, a coarser mesh of k-points may change the gradient by up to a quarter, or by 0.04 × 10²¹ V/m² where it is small."]}, "run_times": {"this_property": ["r²SCAN single point with electric field gradients (4 atoms, 16,000 k-points, 800 eV cutoff): 81 s on 16 vCPUs (Intel Xeon).", "r²SCAN single point with electric field gradients (4 atoms, 6,912 k-points, 800 eV cutoff): 2.1 min on 4 vCPUs (Intel Xeon).", "Together these used 30 vCPU-minutes."]}}